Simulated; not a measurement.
{"formula": "C10H17N3PbS2", "space_group": "P-1", "property": "effective masses", "method": {"name": "r²SCAN+rVV10 without spin–orbit coupling or phonons, as the bare bands' conductivity masses, averaged over each edge's carriers at 300 K", "program": "The DFT code and BoltzTraP2 26.3.1", "known_error": "Without spin–orbit coupling, masses in compounds of Tl, Pb, Bi, Po or At can be far off, and in our tests on two lead chalcogenides were about four times the measured ones or more."}, "notes": ["A carrier's mass is the harmonic mean over directions.", "The distance to the next band is the least at one k-point, among the states within 0.1 eV of the edge.", "Spin–orbit coupling on its heavy atoms can change the masses markedly.", "Coordinates of k are in the reciprocal axes of the conventional cell.", "The remaining notes are on the crystal's structure and ground state.", "The gap in r²SCAN+rVV10 is typically 20 to 30% too narrow, by our tests.", "With spin–orbit coupling a gap in r²SCAN+rVV10 is usually too narrow, so it needn't be nearer the real one than the gap without."], "structure": {"cell": {"a": 7.243, "b": 10.123, "c": 10.185, "alpha": 59.26, "beta": 88.19, "gamma": 85.33}, "sites": [["N", "2i", 0.0686, 0.1144, 0.1752], ["N", "2i", 0.2247, 0.3756, 0.163], ["N", "2i", 0.4196, 0.3087, 0.4342], ["H", "2i", 0.0239, 0.2725, 0.9362], ["H", "2i", 0.0582, 0.927, 0.7856], ["H", "2i", 0.083, 0.6753, 0.937], ["H", "2i", 0.101, 0.2248, 0.6729], ["H", "2i", 0.1021, 0.4185, 0.1838], ["H", "2i", 0.1427, 0.0428, 0.1475], ["H", "2i", 0.1896, 0.4781, 0.9222], ["H", "2i", 0.1981, 0.4213, 0.7243], ["H", "2i", 0.3357, 0.306, 0.0156], ["H", "2i", 0.254, 0.5161, 0.3246], ["H", "2i", 0.3629, 0.5828, 0.0599], ["H", "2i", 0.2947, 0.792, 0.0686], ["H", "2i", 0.3814, 0.3005, 0.5346], ["H", "2i", 0.3774, 0.853, 0.262], ["H", "2i", 0.4418, 0.7246, 0.5585], ["H", "2i", 0.5047, 0.4072, 0.1463], ["H", "2i", 0.4931, 0.5412, 0.2963], ["Pb", "2i", 0.2481, 0.1092, 0.3991], ["C", "2i", 0.0436, 0.2711, 0.0432], ["C", "2i", 0.0558, 0.6139, 0.5308], ["C", "2i", 0.0553, 0.3453, 0.5968], ["C", "2i", 0.1108, 0.4565, 0.6254], ["C", "2i", 0.2067, 0.3638, 0.0267], ["C", "2i", 0.3765, 0.4647, 0.1584], ["C", "2i", 0.3852, 0.4668, 0.3059], ["C", "2i", 0.3853, 0.8836, 0.0376], ["C", "2i", 0.4522, 0.9633, 0.8875], ["C", "2i", 0.4326, 0.9181, 0.1473], ["S", "2i", 0.1179, 0.7494, 0.5777], ["S", "2i", 0.3964, 0.9097, 0.7552]], "relaxed_in": "r²SCAN+rVV10", "starting_structure": "a measured one from the Crystallography Open Database"}, "values": {"electron_mass_mₑ": 0.94, "electron_masses_by_direction_mₑ": {"at 7° from [1−1−1]": 0.49, "at 20° from [11−1]": 1.6, "at 7° from [1−11]": 1.9}, "electron_density_of_states_mass_mₑ": 1.0, "effective_density_of_conduction_states_at_300_K_per_cm3": 2.6e+19, "conduction_bottom_at": "zone-boundary point k = (0, 0.5, 0.5)", "distance_to_the_next_conduction_band_eV": 0.27, "hole_mass_mₑ": 1.0, "hole_masses_by_direction_mₑ": {"at 20° from c": 0.45, "at 20° from the normal to the ac plane": 1.7, "at 4° from a": 7.6}, "hole_density_of_states_mass_mₑ": 2.2, "effective_density_of_valence_states_at_300_K_per_cm3": 8.3e+19, "valence_top_at": "near k = (0.2, 0.52, 0.5)", "distance_to_the_next_valence_band_eV": 0.05}, "ground_state": {"method": "r²SCAN+rVV10", "program": "dft", "energy_above_hull_meV_per_atom": 140, "magnetic_order": "none"}, "notes_on_the_results": {"notes": ["The valence band comes within 0.02 eV of its top at the zone-boundary point k = (0, 0.5, 0.5) too.", "The remaining notes are on the crystal's structure and ground state.", "Its volume ends 5% smaller than in the measured structure from which it began. The calculation leaves out thermal and zero-point expansion."]}, "run_times": {"this_property": ["r²SCAN+rVV10 single point with band energies, 7 runs (66 atoms, 24 k-points): from 14 s (bands at 1 k-point) to 91 s (bands at 320 k-points) on 16 vCPUs (Intel Xeon), summing to 5.6 min.", "BoltzTraP2, band interpolation and Boltzmann transport (66 atoms, 6 bands, 578 irreducible k-points): 17 s on 4 vCPUs (AMD EPYC).", "Together these used 91 vCPU-minutes."]}}